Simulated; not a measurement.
{"formula": "NaCaBiBr6", "space_group": "P-31c", "property": "electric field gradients and quadrupole couplings", "method": {"name": "r²SCAN+rVV10", "program": "dft", "known_error": "In our tests on 74 crystals, 83 quadrupole couplings of various elements lay typically 10% from the measured ones, and within 25% four times in five, though small ones can be far off."}, "notes": ["The gradients are for atoms at rest. Vzz is the tensor's principal value of largest size. A coupling is the size of eQVzz/h, for the isotope's tabulated quadrupole moment Q (Stone, IAEA, INDC(NDS)-0833, 2021, and for Bi arXiv:2503.19488). The gradients are calculated with harder PAW data than usual, which can change the gradients at elements other than Bi by about a tenth.", "Spin–orbit coupling is left out, which can move the gradients at and beside Bi. In our tests it moved some heavy elements' by next to nothing, and Bi's in Bi₂Se₃ by over half.", "The remaining notes are on the crystal's structure and ground state.", "Without spin–orbit coupling, the gap in r²SCAN+rVV10 of a compound of Pb, Bi or Po can be far wider than the real one, as it is in PbTe and Bi₂Te₃.", "With spin–orbit coupling a gap in r²SCAN+rVV10 is usually too narrow, so it needn't be nearer the real one than the gap without."], "structure": {"cell": {"a": 7.246, "c": 12.865}, "sites": [["Na", "2b", 0, 0, 0], ["Ca", "2c", "1/3", "2/3", 0.25], ["Bi", "2d", "2/3", "1/3", 0.25], ["Br", "12i", 0.0012, 0.3466, 0.6238]], "relaxed_in": "r²SCAN+rVV10", "starting_structure": "a calculated one from the Alexandria database"}, "values": {"sites": {"Na": {"Vzz_1e21_V_per_m2": 0.031, "asymmetry": 0.0, "isotope": "23Na", "quadrupole_coupling_size_MHz": 0.078, "highest_NQR_line_MHz": 0.039}, "Ca": {"Vzz_1e21_V_per_m2": 0.29, "asymmetry": 0.0, "isotope": "43Ca", "quadrupole_coupling_size_MHz": 0.286, "highest_NQR_line_MHz": 0.061}, "Bi": {"Vzz_1e21_V_per_m2": 1.3, "asymmetry": 0.0, "Vzz_axis": "along c", "isotope": "209Bi", "quadrupole_coupling_size_MHz": 13.2, "highest_NQR_line_MHz": 2.21}, "Br": {"Vzz_1e21_V_per_m2": 20.4, "asymmetry": 0.68, "isotope": "79Br", "quadrupole_coupling_size_MHz": 152, "highest_NQR_line_MHz": 81.7}}}, "ground_state": {"method": "r²SCAN+rVV10", "program": "dft", "energy_above_hull_meV_per_atom": 7, "magnetic_order": "none"}, "notes_on_the_results": {"notes": ["By Löwdin's projections, Bi's p orbital along the axis of Vzz holds 0.65 electrons, and the two across it 0.66 each on average. These counts move charge from anions to cations, so they compare only between sites with like neighbours, and to about 0.03 electron. In our tests an imbalance of under 0.2 electron followed the gradient poorly."]}, "run_times": {"this_property": ["r²SCAN+rVV10 single point with electric field gradients (18 atoms, 75 k-points, 800 eV cutoff): 30 s on 16 vCPUs (Intel Xeon).", "r²SCAN+rVV10 single point (18 atoms, 75 k-points): 14 s on 16 vCPUs (Intel Xeon).", "Together these used 12 vCPU-minutes."]}}